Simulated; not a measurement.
{"formula": "SmS", "space_group": "Fm-3m", "property": "sound and Debye temperature", "units": {"longitudinal speed of sound": "km/s", "transverse speed of sound": "km/s", "Debye temperature": "K"}, "notes": ["The starting structure is a measured one from the Crystallography Open Database, with 2 atoms in the primitive cell.", "Its ground states have the 4f electrons of Sm in the valence, without multiplets, so a moment is a spin moment alone. The real Sm²⁺ ion has no moment in its ground state, since its orbital moment cancels its spin. So the magnetic order here isn't real, though in our tests with r²SCAN+U it moved the gap by 0.5 eV.", "The ground states with a U are in r²SCAN+U (U = 5 eV on Sm), LDA+U (U = 5 eV on Sm), PBE+U (U = 5 eV on Sm) and PBEsol+U (U = 5 eV on Sm).", "Each ground state has the lowest of a few collinear magnetic orders, which needn't be the real crystal's.", "A method without structure_from relaxed the crystal itself. Its time sums all of its runs on this crystal, with any search of magnetic orders. A method with structure_from starts from that ground state, whose runs its time leaves out, and so does one with relaxed_again_from, which then relaxes the crystal by its own method. Runs on elements and free atoms, which many crystals share, are mostly left out too. Machines differ, so like runs' times can differ severalfold. K-points are counted before symmetry."], "notes_on_several_methods": [{"methods": ["LDA, from the elastic constants", "PBE, from the elastic constants", "PBEsol, from the elastic constants", "revPBE, from the elastic constants", "RPBE, from the elastic constants", "r²SCAN+rVV10, from the elastic constants"], "note": "The ground state's runs didn't search the filling of the open d or f shell, so a state of lower energy, perhaps with a gap, may have been missed."}], "calculated": {"the local density approximation": [{"method": "LDA, from the elastic constants", "program": "dft", "structure_from": "LDA", "calculation": "Christoffel's equation for sound", "magnetic_order_of_its_ground_state": "ferromagnetic", "values": {"longitudinal speed of sound": 4.56, "transverse speed of sound": 2.74, "Debye temperature": 311}, "vCPU_hours": 0.6, "longest_run": "LDA relaxation in a fixed cell for the elastic constants (2 atoms, 21×21×21 k-mesh, spin-polarised, 1 step): 73 s on 16 vCPUs (Intel Xeon)"}], "GGAs": [{"method": "PBE, from the elastic constants", "program": "dft", "structure_from": "PBE", "calculation": "Christoffel's equation for sound", "magnetic_order_of_its_ground_state": "ferromagnetic", "values": {"longitudinal speed of sound": 4.23, "transverse speed of sound": 2.59, "Debye temperature": 288}, "vCPU_hours": 0.28, "longest_run": "PBE relaxation in a fixed cell for the elastic constants (2 atoms, 20×20×20 k-mesh, spin-polarised, 1 step): 45 s on 16 vCPUs (Intel Xeon)"}, {"method": "revPBE, from the elastic constants", "program": "dft", "structure_from": "revPBE", "calculation": "Christoffel's equation for sound", "magnetic_order_of_its_ground_state": "ferromagnetic, undecided", "values": {"longitudinal speed of sound": 4.08, "transverse speed of sound": 2.52, "Debye temperature": 278}, "vCPU_hours": 0.63, "longest_run": "revPBE relaxation in a fixed cell for the elastic constants (2 atoms, 20×20×20 k-mesh, spin-polarised, 1 step): 66 s on 16 vCPUs (Intel Xeon)"}, {"method": "RPBE, from the elastic constants", "program": "dft", "structure_from": "RPBE", "calculation": "Christoffel's equation for sound", "magnetic_order_of_its_ground_state": "ferromagnetic, undecided", "values": {"longitudinal speed of sound": 4.04, "transverse speed of sound": 2.49, "Debye temperature": 274}, "vCPU_hours": 0.66, "longest_run": "RPBE relaxation in a fixed cell for the elastic constants (2 atoms, 20×20×20 k-mesh, spin-polarised, 1 step): 75 s on 16 vCPUs (Intel Xeon)"}], "meta-GGAs": [{"method": "r²SCAN+rVV10, from the elastic constants", "program": "dft", "structure_from": "r²SCAN+rVV10", "calculation": "Christoffel's equation for sound", "magnetic_order_of_its_ground_state": "ferromagnetic", "values": {"longitudinal speed of sound": 4.37, "transverse speed of sound": 2.65, "Debye temperature": 293}, "vCPU_hours": 0.9, "longest_run": "r²SCAN+rVV10 relaxation in a fixed cell for the elastic constants (2 atoms, 20×20×20 k-mesh, spin-polarised, 1 step): 93 s on 16 vCPUs (Intel Xeon)"}], "functionals with a Hubbard U": [], "hybrid functionals": [{"method": "B3LYP, from the polycrystal's moduli", "program": "dft", "structure_from": "B3LYP", "calculation": "small strains in a hybrid", "magnetic_order_of_its_ground_state": "ferromagnetic", "caution": "Some of these results are doubtful; see the notes after them.", "values": {"Debye temperature": 270}, "vCPU_hours": 4.1, "longest_run": "B3LYP relaxation in a fixed cell for the elastic constants (2 atoms, 9×9×9 k-mesh, spin-polarised, 1 step): 4.5 min on 16 vCPUs (AMD EPYC)", "notes_on_the_results": {"notes": ["The DFT code strained the relaxed crystal in B3LYP. Its stresses aren't corrected for its coarse k-mesh, since r²SCAN may not hold this insulator's state."]}}, {"method": "PBE0, from the polycrystal's moduli", "program": "dft", "structure_from": "PBE0", "calculation": "small strains in a hybrid", "magnetic_order_of_its_ground_state": "ferromagnetic", "notes": ["The DFT code strained the relaxed crystal in PBE0. Its stresses aren't corrected for its coarse k-mesh, since r²SCAN may not hold this insulator's state."], "values": {"Debye temperature": 277}, "vCPU_hours": 4.8, "longest_run": "PBE0 relaxation in a fixed cell for the elastic constants (2 atoms, 9×9×9 k-mesh, spin-polarised, 1 step): 5.6 min on 16 vCPUs (AMD EPYC)"}, {"method": "r²SCAN0, from the polycrystal's moduli", "program": "dft", "structure_from": "r²SCAN0", "calculation": "small strains in a hybrid", "magnetic_order_of_its_ground_state": "ferromagnetic", "caution": "Some of these results are doubtful; see the notes after them.", "values": {"Debye temperature": 280}, "vCPU_hours": 11, "longest_run": "r²SCAN0 relaxation in a fixed cell for the elastic constants (2 atoms, 9×9×9 k-mesh, spin-polarised, 1 step): 10 min on 16 vCPUs (AMD EPYC)", "notes_on_the_results": {"notes": ["The DFT code strained the relaxed crystal in r²SCAN0. Its stresses aren't corrected for its coarse k-mesh, since r²SCAN may not hold this insulator's state."]}}]}, "without_a_value": [{"methods": ["Christoffel's equation for sound, on BLYP"], "why": "It ran, and gave no value of this that we count. Its report says: Sound, from the elastic constants by the DFT code's BLYP: not settled. A strained cell lies 0.4 meV per atom lower than it would if its stress were linear in the strain, so the stresses give no reliable elastic constants. That can happen where a strain lets an open shell's orbitals or spins settle into another state, or where the crystal is near an instability."}, {"methods": ["Christoffel's equation for sound, on r²SCAN"], "why": "It ran, and gave no value of this that we count. Its report says: Sound, from the elastic constants by the DFT code's r²SCAN: not settled. The energy jumps in a strained cell, as it does where the electrons end in another state, so the stresses give no reliable elastic constants."}, {"methods": ["small strains in HSE06, on HSE06"], "why": "It ran, and gave no value of this that we count. Its report says: There are no elastic constants in HSE06. It has little or no gap there, and r²SCAN, which puts its 4f levels at the Fermi level, can't correct its stresses for the coarse k-mesh."}, {"methods": ["small strains in a hybrid, on HSEsol"], "why": "It ran, and gave no value of this that we count. Its report says: There are no elastic constants in HSEsol. It has little or no gap there, and r²SCAN, which puts its 4f levels at the Fermi level, can't correct its stresses for the coarse k-mesh."}, {"methods": ["small strains in a hybrid, on r²SCANh"], "why": "It ran, and gave no value of this that we count. Its report says: There are no elastic constants in r²SCANh. It has little or no gap there, and r²SCAN, which puts its 4f levels at the Fermi level, can't correct its stresses for the coarse k-mesh."}]}